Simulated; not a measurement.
{"formula": "Pb2(Se2)(SeH)2", "space_group": "P1", "property": "band gap", "method": {"name": "HSE06, without phonons or spin–orbit coupling, but for the values that name the coupling", "program": "dft", "known_error": "In our tests on 56 compounds of Tl, Pb or Bi, HSE06 without spin–orbit coupling missed the measured gap by 0.5 eV on average, and was usually too wide."}, "notes": ["HSE06's band edges were sought on its k-mesh, at points where the ground state's bands lie at or near their edges, and where its own levels pointed to a narrower gap. So a place that symmetry doesn't fix is usually taken from those bands, and is only rough.", "The change that spin–orbit coupling makes to the gap is from HSE06 made self-consistent with it.", "In our tests on 16 gaps under 4 eV, HSE06 with the coupling was 0.2 eV narrower than measured on average, and it can be 1 eV narrower in an ionic crystal.", "Coordinates of k are in the reciprocal axes of the conventional cell."], "caution": "The crystal's structure or ground state is in some doubt; see the notes after the results.", "values": {"band_gap_eV": 1.37, "gap_type": "indirect", "valence_top_at": "zone-boundary point k = (0.5, −0.5, 0)", "conduction_bottom_at": "near k = (0.49, −0.38, 0.04)", "least_direct_gap_eV": 1.41, "least_direct_gap_at": "near k = (0.49, −0.41, 0.01)", "band_gap_with_spin_orbit_eV": 1.0, "least_direct_gap_with_spin_orbit_eV": 1.05}, "structure": {"cell": {"a": 4.312, "b": 6.003, "c": 7.959, "alpha": 102.81, "beta": 90.21, "gamma": 97.36}, "sites": [["Pb", "1a", 0, 0, 0], ["Pb", "1a", 0.0949, 0.3487, 0.5817], ["H", "1a", 0.4679, 0.537, 1.0328], ["H", "1a", 0.4979, 0.9366, 0.331], ["Se", "1a", 0.1326, 0.4892, 0.9828], ["Se", "1a", 0.4888, 1.0442, 0.7389], ["Se", "1a", 0.5051, 0.1573, 0.2742], ["Se", "1a", 0.5987, 0.698, 0.5506]], "relaxed_in": "r²SCAN+rVV10", "starting_structure": "a calculated one from the Alexandria database"}, "ground_state": {"method": "r²SCAN+rVV10", "program": "dft", "energy_above_hull_meV_per_atom": 54, "band_gap_eV": 1.04, "band_gap_with_spin_orbit_eV": 0.73, "magnetic_order": "none"}, "notes_on_the_results": {"notes": ["At their nearest, the two edges' k-points lie 0.14 Å⁻¹ apart.", "The remaining notes are on the crystal's structure and ground state.", "The crystal's relaxation moved far from the starting structure."]}, "run_times": {"this_property": ["HSE06 single point with band energies, 2 runs (8 atoms): 19 s (84 k-points, bands at 7 k-points) and 19 s (24 k-points, bands at 5 k-points) on 16 vCPUs.", "HSE06+SOC single point with band energies (8 atoms, 24 k-points, bands at 5 k-points): 3.5 min on 16 vCPUs (AMD EPYC).", "Together these used 67 vCPU-minutes."]}}